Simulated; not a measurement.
{"material": "Fm-3m LaSe(100) on I4/mmm NbGa₃(001)", "family": "joints between two conductors", "design": {"substrate": "NbGa3", "film": "LaSe", "fit": 1}, "method": "One abrupt interface between two stoichiometric slabs in vacuum, at 0 K, with the film strained to the substrate. Indices are on the axes of each space group's standard setting. Each crystal was relaxed beforehand in r²SCAN+rVV10 in VASP. The learned potential PET-MAD ranked its faces and endings, and with D3 chose the arrangement, and but for magnetic metals and some other magnets set the film's thinning and inner displacements and each slab's far face, which DFT holds as they are. r²SCAN+rVV10 in our DFT code (PAW, 480 eV, dipole correction) relaxed up to 6 Å on each side of the interface, and the same atoms of each slab alone, for up to three pairs of endings. The values are those of the pair with the highest work of separation less the cost of its two cuts, which is the potential's less what the bare slabs gain in DFT.", "check_against_measurements": {"summary": "The works were compared with published values for 30 pairs. The 6 pairs of solid elements, whose values rest on estimated surface energies, were 0.27 J/m² off (root mean square), but the 24 of a metal on a carbide, nitride or boride, mostly measured as liquid drops and then raised by 28% (the median by which the solid metals' calculated surface energies exceed their liquids' measured surface tensions), were 1.3 J/m² too high on average, and their differences hardly beat predicting none (1.15 against 1.26 J/m²). The work functions of 41 faces, nearly all of elements, were 0.31 eV off, and 0.11 eV too low on average. Works between other compounds, and the distance, are unchecked. About a fifth of the library was added after this comparison: most of its magnets, ordered alloys and semimetals, every crystal of over 24 atoms, and those with Pr, Nd or a noble gas.", "properties": {"work of separation": {"bar": "missed, with an error in a change of 1.18 J/m², against a bar of 0.45 and 1.44 for predicting no change", "least_change_taken_as_resolved": "1.45 J/m²"}, "contact potential": {"bar": "missed, with an error in a change of 0.41 eV, against a bar of 0.30 and 0.82 for predicting no change", "least_change_taken_as_resolved": "0.45 eV"}}}, "warnings": ["Nothing tests how far the two crystals would react in time, or whether this interface could be grown. Other faces, endings or oxygen contents can give very different values."], "substrate": {"formula": "NbGa3", "space_group": "I4/mmm", "lattice_lengths_A": [3.779, 3.779, 8.69], "face": "(001)", "cells_in_the_ending": 1, "outer_planes_before_relaxing": "Ga₂, NbGa at 2.2 Å", "on_the_relaxed_bare_face": "each element's outermost atom lies at a depth of 0.0 Å for Ga and 2.3 Å for Nb", "bare_work_function_eV": 4.65}, "film": {"formula": "LaSe", "space_group": "Fm-3m", "lattice_lengths_A": [6.083, 6.083, 6.083], "face": "(100)", "cells_in_the_ending": 1, "outer_planes_before_relaxing": "LaSe, LaSe at 3.0 Å", "on_the_relaxed_bare_face": "each element's outermost atom lies at a depth of 0.0 Å for Se and 0.4 Å for La", "note": "The lattice lengths are the unstrained crystal's, and the bare levels the strained film's.", "bare_work_function_eV": 2.39}, "fit": "4 cells of LaSe(100) on 5 of NbGa₃(001), with [01-1] along [120], in 71.4 Å² and 92 atoms; the film is strained by −1.8% and −1.8% in the plane and +0.6% along its normal", "values": {"work_of_separation_J_per_m2": 1.7, "shortest_distance_across_A": 3.02, "contact_potential_eV": -2.26}, "standard_errors": {}, "definitions": {"work_of_separation_J_per_m2": "The energy to part the interface into two relaxed slabs, with the film still strained.", "shortest_distance_across_A": "The shortest distance between an atom of the substrate and one of the film.", "contact_potential_eV": "The film's work function less the substrate's, on the bare faces that join."}, "search": ["the learned potential PET-MAD, with D3's dispersion, relaxed 32 placings of 2 pairs of endings, and has a work of separation of 1.82 J/m² for this one", "NbGa₃ ends, before relaxing and in one cell of its face, in Ga₂, NbGa at 2.2 Å", "LaSe ends, before relaxing and in one cell of its face, in LaSe, LaSe at 3.0 Å"], "other_endings": ["in the same DFT with NbGa₃ ending in NbGa, Ga₂ at 2.2 Å, which ranks 0.45 J/m² behind: contact potential −1.98 eV and work of separation 1.28 J/m², with a bare work function of 4.38 eV for NbGa₃ and La–Nb nearest across (its joined cell's furthest atom, of La, moved 0.43 Å)"], "bonding": "shortest distance across 3.02 Å (La–Ga, the film's atom first); contacts within 1.17 times their covalent radii and 0.7 Å of both atoms' shortest: La–Ga 16.8 per nm² at 3.02–3.68 Å", "structure": {"cell_A": [[3.779, 7.558, 0.0], [-7.558, 3.779, 0.0], [0.0, 0.0, 38.4]], "symbols": "Nb Ga Ga Ga Nb Ga Ga Ga Nb Ga Ga Ga Nb Ga Ga Ga Nb Ga Ga Ga Nb Ga Ga Ga Nb Ga Ga Ga Nb Ga Ga Ga Nb Ga Ga Ga Nb Ga Ga Ga Nb Ga Ga Ga Nb Ga Ga Ga Nb Ga Ga Ga Nb Ga Ga Ga Nb Ga Ga Ga La Se La Se La Se La Se La Se La Se La Se La Se La Se La Se La Se La Se La Se La Se La Se La Se", "substrate_atoms": 60, "positions_from_the_learned_potential_A": [[-1.88, 5.67, 7.72], [0.01, 7.55, 7.24], [-1.88, 7.56, 9.75], [0.0, 5.67, 9.75], [0.0, 7.56, 12.01], [-1.89, 5.67, 11.87], [-0.0, 5.67, 14.13], [-1.89, 7.56, 14.14], [-1.89, 5.67, 16.26], [-0.0, 7.56, 16.37], [-1.87, 7.58, 18.51], [0.02, 5.65, 18.5], [-1.88, 9.45, 7.72], [-3.77, 3.77, 7.24], [-5.66, 3.78, 9.75], [-3.78, 1.89, 9.75], [-3.78, 3.78, 12.01], [-1.89, 9.45, 11.87], [-0.0, 9.45, 14.14], [-5.68, 3.77, 14.15], [-1.92, 9.43, 16.29], [-3.77, 3.77, 16.37], [-5.66, 3.67, 18.58], [-0.0, 9.45, 18.33], [-5.66, 5.67, 7.72], [-3.77, 7.55, 7.24], [-5.66, 7.56, 9.75], [-3.78, 5.67, 9.75], [-3.78, 7.56, 12.01], [-5.66, 5.67, 11.87], [-3.78, 5.66, 14.14], [-5.67, 7.56, 14.14], [-5.65, 5.63, 16.29], [-3.78, 7.55, 16.37], [1.88, 3.78, 18.32], [-3.81, 5.68, 18.52], [1.89, 5.67, 7.72], [-3.77, 11.33, 7.24], [1.89, 7.56, 9.75], [-3.78, 9.45, 9.75], [-7.56, 3.78, 12.01], [1.89, 5.67, 11.87], [-3.79, 9.46, 14.15], [1.9, 7.56, 14.15], [1.88, 5.7, 16.29], [-7.55, 3.78, 16.52], [1.88, 7.66, 18.59], [-3.88, 9.43, 18.59], [-1.88, 1.89, 7.72], [0.01, 3.77, 7.24], [-1.88, 3.78, 9.75], [0.0, 1.89, 9.75], [0.0, 3.78, 12.01], [-1.89, 1.89, 11.87], [0.01, 1.88, 14.15], [-1.89, 3.78, 14.14], [-1.85, 1.9, 16.29], [0.01, 3.78, 16.36], [-1.9, 3.75, 18.5], [0.11, 1.9, 18.6], [0.95, 6.56, 30.84], [-1.88, 5.62, 31.16], [-1.88, 5.61, 27.97], [0.95, 6.56, 27.93], [0.95, 6.56, 24.92], [-1.88, 5.62, 24.84], [-1.89, 5.63, 21.1], [0.94, 6.55, 21.98], [-0.94, 2.78, 30.84], [0.0, 9.4, 31.16], [0.0, 9.39, 27.97], [-0.94, 2.78, 27.93], [-0.94, 2.78, 24.92], [0.0, 9.39, 24.8], [0.0, 9.39, 21.34], [-0.95, 2.8, 21.98], [-2.83, 8.45, 30.84], [-5.66, 7.51, 31.16], [-5.66, 7.5, 27.97], [-2.83, 8.45, 27.93], [-2.83, 8.45, 24.92], [-5.66, 7.5, 24.81], [-5.66, 7.5, 21.32], [-2.83, 8.45, 21.98], [-4.72, 4.67, 30.84], [-3.77, 11.29, 31.16], [-3.77, 11.28, 27.97], [-4.72, 4.67, 27.93], [-4.72, 4.67, 24.92], [-3.77, 11.29, 24.83], [-3.78, 11.3, 21.25], [-4.71, 4.68, 21.98]], "relaxed_positions_A": [[-1.88, 5.67, 7.72], [0.01, 7.55, 7.24], [-1.88, 7.56, 9.75], [0.0, 5.67, 9.75], [0.0, 7.56, 12.01], [-1.89, 5.67, 11.87], [0.0, 5.67, 14.16], [-1.89, 7.55, 14.16], [-1.89, 5.67, 16.32], [0.01, 7.56, 16.42], [-1.88, 7.58, 18.58], [0.03, 5.66, 18.57], [-1.88, 9.45, 7.72], [-3.77, 3.77, 7.24], [-5.66, 3.78, 9.75], [-3.78, 1.89, 9.75], [-3.78, 3.78, 12.01], [-1.89, 9.45, 11.87], [0.0, 9.45, 14.15], [-5.68, 3.77, 14.17], [-1.91, 9.42, 16.33], [-3.78, 3.77, 16.42], [-5.65, 3.67, 18.73], [0.0, 9.44, 18.37], [-5.66, 5.67, 7.72], [-3.77, 7.55, 7.24], [-5.66, 7.56, 9.75], [-3.78, 5.67, 9.75], [-3.78, 7.56, 12.01], [-5.66, 5.67, 11.87], [-3.77, 5.66, 14.16], [-5.67, 7.56, 14.15], [-5.65, 5.64, 16.33], [-3.78, 7.56, 16.42], [1.89, 3.78, 18.37], [-3.81, 5.67, 18.59], [1.89, 5.67, 7.72], [-3.77, 11.33, 7.24], [1.89, 7.56, 9.75], [-3.78, 9.45, 9.75], [-7.56, 3.78, 12.01], [1.89, 5.67, 11.87], [-3.78, 9.46, 14.17], [1.9, 7.56, 14.17], [1.87, 5.69, 16.33], [-7.56, 3.78, 16.62], [1.88, 7.66, 18.74], [-3.88, 9.43, 18.73], [-1.88, 1.89, 7.72], [0.01, 3.77, 7.24], [-1.88, 3.78, 9.75], [0.0, 1.89, 9.75], [0.0, 3.78, 12.01], [-1.89, 1.89, 11.87], [0.01, 1.88, 14.17], [-1.88, 3.78, 14.16], [-1.86, 1.91, 16.33], [0.01, 3.77, 16.41], [-1.89, 3.74, 18.57], [0.11, 1.9, 18.74], [0.95, 6.57, 30.88], [-1.89, 5.63, 31.2], [-1.89, 5.62, 28.01], [0.95, 6.57, 27.97], [0.95, 6.56, 25.0], [-1.89, 5.62, 24.84], [-1.89, 5.63, 21.16], [0.93, 6.56, 22.03], [-0.94, 2.79, 30.88], [0.0, 9.41, 31.2], [0.0, 9.4, 28.01], [-0.94, 2.79, 27.97], [-0.94, 2.79, 25.0], [0.0, 9.4, 24.8], [0.0, 9.4, 21.39], [-0.95, 2.82, 22.03], [-2.83, 8.46, 30.88], [-5.67, 7.52, 31.2], [-5.67, 7.51, 28.01], [-2.83, 8.46, 27.97], [-2.83, 8.46, 25.0], [-5.66, 7.51, 24.8], [-5.66, 7.51, 21.39], [-2.83, 8.44, 22.03], [-4.72, 4.68, 30.88], [-3.78, 11.3, 31.2], [-3.78, 11.29, 28.01], [-4.72, 4.68, 27.97], [-4.72, 4.68, 25.0], [-3.78, 11.29, 24.82], [-3.78, 11.31, 21.36], [-4.7, 4.68, 22.04]], "largest_force_eV_per_A": 0.016}, "run_times": ["structure search with the learned potential PET-MAD and D3 (92 atoms): 188 s on 16 vCPUs (AMD EPYC).", "r²SCAN+rVV10 relaxation of a slab in our DFT code, 5 runs (32 to 92 atoms): 34 to 220 s each on 16 vCPUs (Intel Xeon).", "r²SCAN+rVV10 single point of a slab in our DFT code, 5 runs (32 to 92 atoms): 21 to 307 s each on 16 vCPUs (Intel Xeon)."]}